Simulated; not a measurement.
{"formula": "Bi2WO4(TeO3)2", "space_group": "C2/c", "property": "point defect", "of": {"defect": "Co on Te's site"}, "method": {"name": "HSE06 supercell at one k-point, with the atoms held where r²SCAN+rVV10 left them after a search in PBEsol, and corrected for its size", "program": "VASP 6.6.1, with our DFT code for the band gap and the permittivities, and pydefect 0.10.1 for the correction", "known_error": "Twelve levels of V to Ni in five semiconductors, none an oxide or halide, lay 0.2 eV too near the valence band on average and up to 0.75."}, "notes": ["Charges from +3 to −3 were calculated, in a supercell of 90 atoms whose images lie 10.4 Å apart. There, at one mean-value k-point, away from Γ, VASP relaxed 36 defect structures with PBEsol, and then, with r²SCAN+rVV10, the best at each charge that the defect held. A relaxation stops, often at its first step in the second functional, once it is predicted to gain under 4 meV more in the first or 8 meV in the second, and that gain is counted. One that runs out of steps may have up to 50 meV left. The size correction (after Kumagai and Oba) uses a static permittivity of 17 to 32 by axis.", "Only the nearest neighbours are listed, so longer bonds may be left out.", "In such a compound of Bi and W, HSE06's gap may be too wide as well as too narrow, and the levels' depths err with it.", "The remaining notes are on the crystal's structure and ground state.", "Without spin–orbit coupling, a wide gap in r²SCAN+rVV10 of an oxide of Bi is typically within about 10% of the measured edge of absorption.", "With spin–orbit coupling a gap in r²SCAN+rVV10 is usually too narrow, so it needn't be nearer the real one than the gap without."], "caution": "Some of these results are doubtful; see the notes after them.", "values": {"host_band_gap_eV": 3.9, "stable_charges": [3, 0, -1, -2], "transition_levels": [{"charges": "+3/0", "above_valence_band_eV": 0.15, "below_conduction_band_eV": 3.76}, {"charges": "0/-1", "above_valence_band_eV": 0.41, "below_conduction_band_eV": 3.5}, {"charges": "-1/-2", "above_valence_band_eV": 1.72, "below_conduction_band_eV": 2.18}]}, "structure": {"cell": {"a": 12.478, "b": 5.584, "c": 12.224, "beta": 91.19}, "sites": [["Bi", "8f", 0.0921, 0.2443, 0.0463], ["W", "4e", 0, 0.8142, 0.25], ["Te", "8f", 0.1928, 0.2682, 0.3581], ["O", "8f", 0.0021, 0.0961, 0.8998], ["O", "8f", 0.0761, 0.3942, 0.4383], ["O", "8f", 0.1101, 0.3849, 0.7409], ["O", "8f", 0.1156, 0.1096, 0.2453], ["O", "8f", 0.2186, -0.0024, 0.4499]], "relaxed_in": "r²SCAN+rVV10", "starting_structure": "a calculated one from the Materials Project"}, "ground_state": {"method": "r²SCAN+rVV10", "program": "our DFT code", "energy_above_hull_meV_per_atom": 0, "magnetic_order": "none"}, "notes_on_the_results": {"notes": ["VASP then ran HSE06 on eight of the defect's structures and on the perfect cell, with the atoms held. Those are the states that were stable in r²SCAN or might become so, with any other spin that lay lowest in PBEsol but that neither of the two could hold, and the hybrid hasn't tested any other charge. The valence-band top is the perfect cell's highest level, moved by r²SCAN's step from its k-point to the true top, and the gap of 3.9 eV is HSE06's by our DFT code. These values leave out spin–orbit coupling, which narrows the ground state's gap by 0.27 eV.", "As the Fermi level rises through the gap, the defect's charge goes from +3 to 0, then −1, then −2. (+3/0) lies 0.15 eV above the valence-band top and 3.76 eV below the conduction-band bottom. It takes more than one electron at once (negative U), and there the charge +2 lies 0.28 eV higher and +1 lies 0.11 eV higher. (0/−1) lies 0.41 eV above the valence-band top and 3.50 eV below the conduction-band bottom. (−1/−2) lies 1.72 eV above the valence-band top and 2.18 eV below the conduction-band bottom.", "Counting from the valence-band top, the study from r²SCAN+rVV10's energies, in the same gap, has (+2/+1) at 0.48 eV; (+1/0) at 0.53 eV; (0/−1) at 1.05 eV; (−1/−2) at 2.12 eV. Not all of that study's levels are settled.", "At a charge of −1, with four unpaired electrons and 79% of the atoms' spin on one Co, it has 4 O at 1.78 to 2.04 Å, where Te had 3 O at 1.90 Å, and lies 0.8 Å off the site. At a charge of −2, with three unpaired electrons and 92% of the atoms' spin on one Co, it has 4 O at 1.91 to 2.20 Å, where Te had 3 O at 1.90 Å, and lies 0.7 Å off the site. At a charge of 0, with five unpaired electrons and 66% of the atoms' spin on one Co, it has 4 O at 1.78 to 1.97 Å, where Te had 3 O at 1.90 Å, and lies 0.9 Å off the site. At a charge of +3, it has 4 O at 1.59 to 1.79 Å, where Te had 3 O at 1.90 Å, and lies 1.1 Å off the site, and one O atom has moved 2.0 Å off its site.", "At a charge of +3, HSE06 leaves a force of 1.2 eV/Å, net of any in the perfect cell, on an atom, so that state might gain up to some tenths of an eV by relaxing.", "Where Co has a partly filled d or f shell, its levels are less sure, since its structures and spins come from semilocal functionals, and a hybrid too can misplace such a shell. That near the valence-band top, and at so high a charge, (+3/0) may not lie in the gap at all, given the error of the correction for the cell's size.", "The remaining notes are on the crystal's structure and ground state.", "The ground state's band edges weren't searched for again with spin–orbit coupling, so its gap with that may be too wide."]}, "run_times": {"this_property": ["Our DFT code, r²SCAN single point (30 atoms, 24 k-points): 17 s on 4 vCPUs (AMD EPYC).", "Our DFT code, r²SCAN single point (30 atoms, 108 k-points): 17 s on 16 vCPUs (AMD EPYC).", "Our DFT code, r²SCAN single point with band energies, 2 runs (30 atoms, 24 k-points): 10 s (bands at 44 k-points) and 10 s (bands at 12 k-points) on 16 vCPUs (AMD EPYC).", "Our DFT code, HSE06 single point with band energies (30 atoms, 24 k-points, bands at 1 k-point): 2.9 min on 16 vCPUs (AMD EPYC).", "Our DFT code, r²SCAN single point with band energies (30 atoms, 60 k-points, bands at 4 k-points): 19 s on 16 vCPUs (Intel Xeon).", "Our DFT code, r²SCAN DFPT Γ-point phonons, permittivity and Born charges with their ground state (30 atoms, 24 k-points, further k-points of its own for the field's response): 1.8 min on 16 vCPUs (Intel Xeon).", "pydefect, finite-size charge corrections, 46 runs: 2 to 4 s each on 4 vCPUs, summing to 97 s.", "Its runs, timed or not, include those on the perfect crystal, and the semilocal search for the defect's structures."]}}